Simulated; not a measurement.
{"formula": "CaGa2Al", "space_group": "Pnma", "property": "plasma frequency and Fermi velocity", "method": {"name": "r²SCAN", "program": "The DFT code and BoltzTraP2 26.3.1", "known_error": "In our tests on 28 metals, its plasma frequencies missed the measured ones by 13% in the median and were mostly too high, most of all in the magnets Fe and FeSn, at 1.7 and 2.6 times the measured."}, "notes": ["BoltzTraP2 interpolated the bands from 280 irreducible k-points. The sums over the Fermi surface are at 300 K, without spin–orbit coupling. The plasma frequency is Drude's, unscreened. All electrons are taken to have one mean free path λ, which isn't calculated. Correlations that make electrons heavier are left out."], "values": {"plasma_frequency_eV": 3.43, "rms_fermi_velocity_1e5_m_per_s": 6.04, "resistivity_times_mean_free_path_1e-16_ohm_m2": 27.5, "lowest_plasma_frequency_eV": 1.9, "highest_plasma_frequency_eV": 5.25, "resistivity_times_mean_free_path_along_best_axis_1e-16_ohm_m2": 12.6, "resistivity_times_mean_free_path_along_worst_axis_1e-16_ohm_m2": 75.8}, "structure": {"cell": {"a": 7.34, "b": 4.098, "c": 11.215}, "sites": [["Ca", "4c", 0.1315, 0.25, 0.1391], ["Ga", "4c", 0.0377, 0.25, 0.6602], ["Ga", "4c", 0.1886, 0.25, 0.8576], ["Al", "4c", 0.1414, 0.25, 0.4413]], "relaxed_in": "r²SCAN", "starting_structure": "a calculated one from the Alexandria database"}, "ground_state": {"method": "r²SCAN", "program": "dft", "energy_above_hull_meV_per_atom": 16, "magnetic_order": "none"}, "notes_on_the_results": {"notes": ["The plasma frequency is 5.25 eV along b, 2.04 along c and 1.90 along a, with a root mean square of 3.43. On their own k-mesh, these sums have 0.26 states per eV and atom at the Fermi level.", "The resistivity times λ is 12.6 × 10⁻¹⁶ Ω m² along b, 60.2 along c and 75.8 along a, with a harmonic mean of 27.5."]}, "run_times": {"this_property": ["r²SCAN single point with band energies, 5 runs (16 atoms, 144 k-points): from 9 s (bands at 54 k-points) to 27 s (bands at 280 k-points) on 16 vCPUs (AMD EPYC), summing to 1.7 min.", "BoltzTraP2, band interpolation and Boltzmann transport, 3 runs (16 atoms): from 3 s (6 bands, 54 irreducible k-points) to 4 s (7 bands, 280 irreducible k-points) on 4 vCPUs (AMD EPYC), summing to 10 s.", "Together these used 28 vCPU-minutes."]}}